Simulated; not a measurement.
{"formula": "CsSrPuBr6", "space_group": "P-31c", "property": "refractive index and optical absorption", "method": {"name": "r²SCAN+rVV10 by independent particles, moved to HSE06's gap, without excitons, local fields, phonons or spin–orbit coupling", "program": "dft", "known_error": "We have no test on magnets, and in our tests on 54 other crystals with direct gaps over 1.2 eV, it missed the refractive index measured below the gap by 3% on average."}, "notes": ["Spin–orbit coupling, which is left out, splits a partly filled f shell, and may change the gap and this spectrum markedly.", "The onsets share the error of HSE06's gap. We have no test on such magnets, and in our tests on four magnetic dioxides of actinides HSE06 missed the measured gap by 0.3 eV on average.", "The remaining notes are on the crystal's structure and ground state.", "A partly filled 5f shell has several states in r²SCAN, and a calculation can end in one that is up to 0.1 eV per atom above the lowest, with another gap and another ranking of the magnetic orders.", "r²SCAN puts the filled 5f levels of plutonium too high and the empty ones too low, so the real gap may be much wider than r²SCAN's, as it was by 1.5 to 2 eV in our tests of three dioxides.", "With spin–orbit coupling a gap in r²SCAN+rVV10 is usually too narrow, so it needn't be nearer the real one than the gap without.", "r²SCAN+rVV10 can choose the wrong magnetic order, or give one to a crystal that really has none."], "caution": "Some of these results are doubtful; see the notes after them.", "values": {"refractive_index_at_long_wavelengths": 1.63, "electronic_permittivity": 2.65, "refractive_index_at_589_nm": 1.65, "refractive_index_at_589_nm_by_polarisation": {"across c": 1.65, "along c": 1.64}, "birefringence_at_long_wavelengths": 0.011, "birefringence_at_589_nm": 0.012, "abbe_number": 46, "onset_of_direct_absorption_at_1_per_μm_eV": 5.51, "onset_above_band_gap_eV": 1.95, "onset_of_direct_absorption_at_10_per_μm_eV": 6.21, "direct_absorption_at_589_nm_per_μm": 0, "efficiency_of_an_ideal_solar_cell_0.5_μm_thick_by_direct_absorption_percent": 0.1}, "structure": {"cell": {"a": 7.795, "c": 14.462}, "sites": [["Cs", "2b", 0, 0, 0], ["Sr", "2c", "1/3", "2/3", 0.25], ["Pu", "2d", "2/3", "1/3", 0.25], ["Br", "12i", 0.0149, 0.3913, 0.6331]], "relaxed_in": "r²SCAN+rVV10", "starting_structure": "a calculated one from the Alexandria database"}, "ground_state": {"method": "r²SCAN+rVV10", "program": "dft", "energy_above_hull_meV_per_atom": 65, "magnetic_order": "ferromagnetic", "kind_of_order_is_decided_in_this_method": false}, "notes_on_the_results": {"notes": ["Every transition is moved up by 2.49 eV, which makes the least direct gap 3.59 eV, as in HSE06. The band gap in HSE06 is 3.56 eV, and without phonons nothing is absorbed between the two.", "The transition across r²SCAN+rVV10's least direct gap, at M, is forbidden or nearly so: its Kane energy 2|p|²/m is under 0.01 eV. No transition at that point up to 3.0 eV higher has a mean Kane energy of 1 eV.", "Direct absorption that is under 1 per μm, but can still matter in a thick piece, begins at the least direct gap of 3.59 eV.", "Some polarisation reaches 1 per μm at 3.85 eV, but from 3.91 to 5.50 eV none does, and only at 5.55 eV do they all. By axis, it is first reached at 3.87 eV across c and 5.51 eV along c. In between, the strongest absorption falls back to 0.00 per μm, at 4.70 eV.", "Up to 11 eV, the mean ε₂, smoothed by 0.1 eV, has 5 peaks, of which the lowest in energy and the most prominent are 0.88 at 6.3 eV, 0.90 at 6.9 eV, 2.7 at 8.5 eV and 4.1 at 10.0 eV.", "The shift exceeds the gap that it corrects, so the strength of the absorption near the edge is uncertain. Where that absorption is strong, the index is uncertain too, even at long wavelengths. In a magnet one shift for all transitions is crude, and those within an ion's own shell, which colour many such crystals, are missing. Its magnetic order, with its orbitals, has less symmetry than the given structure, and so adds to any difference between polarisations. Domains, or warmth, would average that part out. With Pu, spin–orbit coupling could lower the edge by anything from almost nothing to about 1.2 eV, and no value from this spectrum is corrected for that. If p, d or f levels of Pu form a band edge, spin–orbit coupling mixes them, which can brighten a weak or forbidden transition, though not one that parity forbids, and can shrink the spread between polarisations. r²SCAN+rVV10 misplaces the f levels of Pu, so the transitions from or to them are unreliable.", "The order of its spins splits polarisations that the given structure makes alike, so the spread of the onsets is unsure, and the birefringence may owe something to that order.", "A weaker band lies below the main absorption, and the onset at 1 per μm may be either's.", "The remaining notes are on the crystal's structure and ground state.", "The ground state's moments on plutonium are the spins alone, without the orbital moments that spin–orbit coupling brings. The real moments on plutonium, and their order, may be quite different, or they may vanish.", "The magnetic order is undecided, since the lowest states are too close to rank with confidence.", "A distortion to a lower symmetry strains the crystal by up to 0.6% and shifts atoms by up to 0.04 Å, which is averaged out in the structure that is given."]}, "run_times": {"this_property": ["HSE06 single point with band energies, 2 runs (18 atoms, 12 k-points, bands at 4 k-points, spin-polarised): 8.5 to 12 min each on 32 vCPUs (Intel Xeon).", "PBEsol+U single point, 2 runs (18 atoms, 4 k-points, spin-polarised): 26 to 53 s each on 4 vCPUs (Intel Xeon).", "PBEsol+U search for the lowest filling of the orbitals (18 atoms, 4 k-points, spin-polarised, light settings): 2.2 min on 4 vCPUs (Intel Xeon).", "r²SCAN+rVV10 single point with independent-particle optics, 2 runs (18 atoms, 60 k-points, spin-polarised): 3.1 min (1 k-point for the optics, 67 empty bands) and 15 min (160 empty bands, k·p interpolation between the k-points) on 16 vCPUs.", "Together these used 16 vCPU-hours."]}}